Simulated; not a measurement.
{"formula": "Ag2Te3S", "space_group": "Cc", "property": "surface energy and work function", "of": {"face": "(1 3 -2)", "terminations": ["3 Te (out of Ag4Te5), with TeS2 at 2.45 Å beneath it as cut", "Ag4Te2 (out of Ag4Te5), with TeS2 at 0.26 Å beneath it as cut"]}, "method": {"name": "r²SCAN+rVV10 on a slab", "program": "dft", "known_error": "In our r²SCAN tests, work functions were 0.2 eV too low on average and up to 0.7 (37 faces of 16 crystals), and five elements' mean surface energies within 21% of measurement; compounds' are untested."}, "notes": ["The surface stress is rough: in our test on one face of a metal, it went from 0.8 to 1.9 N/m with the mesh and the thickness.", "The cut shares one plane's atoms unevenly between the two sides, and a face that ends in a whole plane can have very different values.", "The slab's two sides differ, so its energy and stress are their means, and any pair of numbers is in the order of the terminations.", "The slab is bare and stoichiometric. A learned potential (PET-OMat) chose its cut and starting positions, from which r²SCAN+rVV10 relaxed it, with its middle held. A reconstruction may have been missed, and no other thickness was tried.", "The values leave out spin–orbit coupling.", "The remaining notes are on the crystal's structure and ground state.", "r²SCAN+rVV10 puts Cu's and Ag's filled d levels too high, so such a compound's gap is typically 0.6 to 1.1 eV too narrow, and can close."], "caution": "Some of these results are doubtful; see the notes after them.", "values": {"mean_surface_energy_J_per_m2": 0.46, "work_function_eV": null, "mean_tensile_surface_stress_averaged_over_directions_N_per_m": -0.3, "outer_atoms_move_out_from_slab_middle_A": [{"Te": {"least": -0.66, "greatest": -0.12}}, {"Ag": {"least": -1.12, "greatest": -0.32}, "Te": {"least": -0.02, "greatest": 0.28}}]}, "structure": {"cell": {"a": 7.32, "b": 12.256, "c": 8.227, "beta": 122.02}, "sites": [["Ag", "4a", 0, 0.0078, 0], ["Ag", "4a", -0.0483, 0.34, 0.4839], ["Te", "4a", 0.4309, 0.3541, 0.2042], ["Te", "4a", 0.4284, 0.3169, 0.723], ["Te", "4a", 0.4632, 0.1508, 0.4978], ["S", "4a", 0.4258, 0.0025, 0.1638]], "relaxed_in": "r²SCAN+rVV10", "starting_structure": "a calculated one from the Open Quantum Materials Database", "slab": {"atoms": 48, "thickness_A": 11.6, "surface_cell": {"a": 9.31, "b": 12.57, "gamma": 67.3}}}, "ground_state": {"method": "r²SCAN+rVV10", "program": "dft", "energy_above_hull_meV_per_atom": 50, "magnetic_order": "none"}, "notes_on_the_results": {"notes": ["The crystal has next to no gap, but the slab has one of 0.59 eV, and its Fermi level is taken at the middle of that. So its levels are unreliable, and aren't given as values.", "Relaxing forms new Te–Te bonds of 2.75 Å in place of severed ones.", "It moves Ag atoms by up to 1.8 Å, so the values are of a face that has rearranged, and may no longer end as it was cut.", "The cut breaks 9.3 Ag–Te (2.74 to 3.25 Å), 0.9 Ag–S (2.50 Å) and 0.9 Te–Te (2.85 Å) bonds per nm², besides 4.6 Te–Te (3.35 to 3.39 Å) and 0.9 Ag–S (3.23 Å) contacts, for the two new faces together.", "Another cut of this face gives 0.44 J/m², as the mean of its two sides.", "The remaining notes are on the crystal's structure and ground state.", "The crystal's relaxation moved far from the starting structure."]}, "run_times": {"this_property": ["The learned potential PET-OMat, first guess at the structure, which DFT may not use (12 atoms): 12 s on 4 vCPUs (Intel Xeon).", "The learned potential PET-OMat, screening and relaxations of candidate slabs, 3 runs (at most 128 atoms): from 1.9 min (1 face) to 14 min (17 faces) on 16 vCPUs (AMD EPYC), summing to 20 min.", "r²SCAN+rVV10 relaxation in a fixed cell, 6 runs (cell with vacuum): from 2.6 min (48 atoms, 15 k-points, 9 steps) to 32 min (96 atoms, 9 k-points, 22 steps) on 16 vCPUs (Intel Xeon), summing to 68 min.", "r²SCAN+rVV10 single point, 11 runs: from 69 s (12 atoms, 640 k-points) to 16 min (96 atoms, 20 k-points, cell with vacuum) on 16 vCPUs (Intel Xeon), summing to 50 min.", "r²SCAN+rVV10 single point with band energies (48 atoms, 30 k-points, bands at 14 k-points, cell with vacuum): 7.2 min on 16 vCPUs (Intel Xeon).", "Together these used 39 vCPU-hours.", "These runs were for 6 cuts of its faces together."]}}